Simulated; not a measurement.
{"formula": "Pb2CuO2Cl2", "space_group": "I4/mmm", "property": "electric field gradients and quadrupole couplings", "method": {"name": "r²SCAN+U+rVV10 (U = 3 eV on Cu)", "program": "dft", "known_error": "In our tests on 74 crystals, none a known magnet or with a U, 83 quadrupole couplings lay typically 10% from the measured ones, but small ones can be far off, and in four salts with nearly degenerate d orbitals Fe's Mössbauer splittings were mostly 1.6 to 3 times too large."}, "notes": ["The gradients are for atoms at rest. Vzz is the tensor's principal value of largest size. A coupling is the size of eQVzz/h, for the isotope's tabulated quadrupole moment Q (Stone, IAEA, INDC(NDS)-0833, 2021).", "Spin–orbit coupling is left out, which can move the gradients at and beside Pb. In our tests it moved some heavy elements' by next to nothing, and Bi's in Bi₂Se₃ by over half.", "We haven't compared a gradient at Pb with measurement, so the known error doesn't cover it.", "The gradients are those of the magnetic state, whose order, uneven filling of the orbitals or slight distortion can give a site a gradient or an asymmetry that the structure's symmetry forbids. Where it makes a site's atoms differ, the largest is given. An NQR line leaves out the hyperfine field of that order, which would split it.", "The remaining notes are on the crystal's structure and ground state.", "In our tests on ten oxides and oxychlorides of divalent Cu, the gap in r²SCAN with a U missed measured ones by 0.4 eV on average, and was from 1.0 too narrow to 0.4 too wide.", "r²SCAN+U+rVV10 can choose the wrong magnetic order, or give one to a crystal that really has none.", "Where Cu is beyond divalent, the gap and the moments can be false: r²SCAN with a U gave both to LaCuO₃, whose films are paramagnetic metals (Wang et al., arXiv:2504.07369, 2025)."], "caution": "The crystal's structure or ground state is in some doubt; see the notes after the results.", "values": {"sites": {"Pb": {"Vzz_1e21_V_per_m2": -3.85, "asymmetry": 0.0}, "Cu": {"Vzz_1e21_V_per_m2": -12.5, "asymmetry": 0.0, "Vzz_axis": "along c", "isotope": "63Cu", "quadrupole_coupling_size_MHz": 66.6, "highest_NQR_line_MHz": 33.3}, "O": {"Vzz_1e21_V_per_m2": 6.76, "asymmetry": 0.09, "isotope": "17O", "quadrupole_coupling_size_MHz": 4.19, "highest_NQR_line_MHz": 1.25}, "Cl": {"Vzz_1e21_V_per_m2": -0.76, "asymmetry": 0.0, "isotope": "35Cl", "quadrupole_coupling_size_MHz": 1.51, "highest_NQR_line_MHz": 0.753}}}, "structure": {"cell": {"a": 3.976, "c": 15.868}, "sites": [["Pb", "4e", 0, 0, 0.393], ["Cu", "2a", 0, 0, 0], ["O", "4c", 0, 0.5, 0], ["Cl", "4e", 0, 0, 0.1796]], "relaxed_in": "r²SCAN+U+rVV10 (U = 3 eV on Cu)", "starting_structure": "a calculated one from the Materials Project"}, "ground_state": {"method": "r²SCAN+U+rVV10", "program": "dft", "energy_above_hull_meV_per_atom": 32, "magnetic_order": "antiferromagnetic"}, "notes_on_the_results": {"notes": ["By Löwdin's projections, Cu's d orbitals hold 9.33 electrons, and dxy + dx²−y² − (dxz + dyz)/2 − dz² is −0.59, with z along the axis of Vzz. These counts move charge from anions to cations, so they compare only between sites with like neighbours, and to about 0.03 electron. A positive imbalance makes Vzz more positive, but uneven p orbitals, which aren't counted, often outweigh it.", "The remaining notes are on the crystal's structure and ground state.", "The electrons with a U may settle in several states, and this is the lowest that a search found in this cell."]}, "run_times": {"this_property": ["r²SCAN+U+rVV10 single point with electric field gradients (14 atoms, 160 k-points, spin-polarised): 2.1 min on 16 vCPUs (Intel Xeon).", "r²SCAN+U+rVV10 single point (14 atoms, 160 k-points, spin-polarised): 2.3 min on 16 vCPUs (Intel Xeon).", "Together these used 70 vCPU-minutes."]}}